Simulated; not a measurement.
{"formula": "Ge5AsTe4", "space_group": "I4/mmm", "property": "plasma frequency and Fermi velocity", "method": {"name": "r²SCAN+rVV10", "program": "The DFT code and BoltzTraP2 26.3.1", "known_error": "In our tests on 28 metals, its plasma frequencies missed the measured ones by 13% in the median and were mostly too high, most of all in the magnets Fe and FeSn, at 1.7 and 2.6 times the measured."}, "notes": ["BoltzTraP2 interpolated the bands from 3927 irreducible k-points. The sums over the Fermi surface are at 300 K, without spin–orbit coupling. The plasma frequency is Drude's, unscreened. All electrons are taken to have one mean free path λ, which isn't calculated. Correlations that make electrons heavier are left out."], "structure": {"cell": {"a": 4.096, "c": 29.523}, "sites": [["Ge", "2a", 0, 0, 0], ["Ge", "4e", 0, 0, 0.2038], ["Ge", "4e", 0, 0, 0.4121], ["As", "2b", 0, 0, 0.5], ["Te", "4e", 0, 0, 0.0991], ["Te", "4e", 0, 0, 0.3009]], "relaxed_in": "r²SCAN+rVV10", "starting_structure": "a calculated one from the Alexandria database"}, "values": {"plasma_frequency_eV": 4.74, "rms_fermi_velocity_1e5_m_per_s": 7.23, "resistivity_times_mean_free_path_1e-16_ohm_m2": 17.5, "lowest_plasma_frequency_eV": 2.26, "highest_plasma_frequency_eV": 5.58, "resistivity_times_mean_free_path_along_best_axis_1e-16_ohm_m2": 12.8, "resistivity_times_mean_free_path_along_worst_axis_1e-16_ohm_m2": 62.2}, "ground_state": {"method": "r²SCAN+rVV10", "program": "dft", "energy_above_hull_meV_per_atom": 113, "magnetic_order": "none"}, "notes_on_the_results": {"notes": ["The plasma frequency is 5.58 eV in the ab plane and 2.26 along c, with a root mean square of 4.74. On their own k-mesh, these sums have 0.41 states per eV and atom at the Fermi level.", "The resistivity times λ is 12.8 × 10⁻¹⁶ Ω m² in the ab plane and 62.2 along c, with a harmonic mean of 17.5."]}, "run_times": {"this_property": ["r²SCAN+rVV10 single point with band energies, 12 runs (10 atoms, 200 k-points): from 7 s (bands at 40 k-points) to 87 s (bands at 1,963 k-points) on 16 vCPUs (AMD EPYC), summing to 6.5 min.", "BoltzTraP2, band interpolation and Boltzmann transport, 5 runs (10 atoms): from 5 s (4 bands, 40 irreducible k-points) to 22 s (5 bands, 1,380 irreducible k-points) on 4 vCPUs (AMD EPYC), summing to 55 s.", "BoltzTraP2, band interpolation and Boltzmann transport (10 atoms, 5 bands, 3,927 irreducible k-points): 2.0 min on 32 vCPUs (AMD EPYC).", "Together these used 2.9 vCPU-hours."]}}